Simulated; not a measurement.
{"formula": "C10H8CuN2O6V2", "space_group": "P-1", "property": "one free layer's structure and bands, and the energy to peel it off the crystal", "method": {"name": "r²SCAN+rVV10, with HSE06 for the gap that is marked so", "program": "dft", "known_error": "Layers with moments or a Hubbard U are all but untested against measurement, and in our tests of r²SCAN+rVV10 on others its exfoliation energies lay within the wide scatter of measurements for three crystals and 35% under the one measurement for a fourth, the gaps of 11 monolayers were on average a fifth narrower than tunnelling spectra give on a substrate (which itself narrows them), and the ionisation energies of three dichalcogenides were within 0.15 eV of the usual values on a substrate, so that with the narrow gaps their affinities came out 0.4 to 0.6 eV too large, while wide-gap BN's ionisation energy was 1.5 eV too small. Those tests were all without HSE06."}, "notes": ["Energies are for each Å² that the layer has in the crystal.", "Here k is in the reciprocal vectors of the layer's cell.", "The layer's values leave out spin–orbit coupling.", "The free layer keeps the order of spins that it has within the crystal, and no other was tried.", "The shortest contact between the crystal's layers is H–O.", "The layer was relaxed with about 14 Å of vacuum between its images, keeping its symmetry, and wasn't tested for distortions or unstable vibrations.", "The space group and the ground state are the bulk crystal's, as are the sizes of the errors in the later notes, though their warnings about the method hold for the layer too.", "The remaining notes are on the crystal's structure and ground state.", "r²SCAN binds monovalent Cu in oxides too weakly against divalent Cu and the metal, by about 0.1 eV for each Cu atom in our test against measurement. So it makes Cu₂O unstable against CuO and Cu, though the real one is stable.", "Without a U, the gap in r²SCAN+rVV10 of a compound with moments on an open d shell can be several times too narrow.", "r²SCAN+rVV10 can choose the wrong magnetic order, or give one to a crystal that really has none."], "caution": "Some of these results are doubtful; see the notes after them.", "structure": {"free_layer": {"layer_group_in_its_standard_setting": "p-1", "cell": {"a": 7.921, "b": 7.208, "gamma": 99.23}, "columns": ["element", "x", "y", "height_Å", "moment_within_its_sphere_μB"], "atoms": [["N", 0.5124, 0.251, -3.623, 0.05], ["N", 0.6354, 0.9621, -2.723, 0.06], ["N", 0.3646, 0.0379, 2.723, 0.06], ["N", 0.4876, 0.749, 3.623, 0.05], ["H", 0.7545, 0.6403, -5.838, 0.0], ["H", 0.892, 0.3698, -5.144, 0.0], ["H", 0.4577, 0.6579, -5.031, 0.0], ["H", 0.9817, 0.1199, -4.581, 0.0], ["H", 0.3115, 0.4008, -3.576, 0.0], ["H", 0.0776, 0.8383, -3.549, 0.0], ["H", 0.886, 0.6457, -1.949, 0.0], ["H", 0.6021, 0.7368, -1.429, 0.0], ["H", 0.3979, 0.2632, 1.429, 0.0], ["H", 0.114, 0.3543, 1.949, 0.0], ["H", 0.9224, 0.1617, 3.549, 0.0], ["H", 0.6885, 0.5992, 3.576, 0.0], ["H", 0.0183, 0.8801, 4.581, 0.0], ["H", 0.5423, 0.3421, 5.031, 0.0], ["H", 0.108, 0.6302, 5.144, 0.0], ["H", 0.2455, 0.3597, 5.838, 0.0], ["Cu", 0.421, 0.0537, -2.274, 0.66], ["Cu", 0.579, 0.9463, 2.274, 0.66], ["V", 0.0985, 0.3078, -1.396, 0.02], ["V", 0.2685, 0.7207, -0.205, 0.0], ["V", 0.7315, 0.2793, 0.205, 0.0], ["V", 0.9015, 0.6922, 1.396, 0.02], ["C", 0.6851, 0.5293, -5.229, 0.0], ["C", 0.7618, 0.3774, -4.857, 0.0], ["C", 0.5209, 0.54, -4.785, 0.0], ["C", 0.6714, 0.2381, -4.053, 0.0], ["C", 0.4386, 0.3979, -3.971, 0.0], ["C", 0.8986, 0.029, -3.915, 0.0], ["C", 0.7391, 0.0719, -3.575, 0.0], ["C", 0.9526, 0.8736, -3.336, 0.0], ["C", 0.847, 0.7665, -2.425, 0.0], ["C", 0.6886, 0.8153, -2.141, 0.0], ["C", 0.3114, 0.1847, 2.141, 0.0], ["C", 0.153, 0.2335, 2.425, 0.0], ["C", 0.0474, 0.1264, 3.336, 0.0], ["C", 0.2609, 0.9281, 3.575, 0.0], ["C", 0.1014, 0.971, 3.915, 0.0], ["C", 0.5614, 0.6021, 3.971, 0.0], ["C", 0.3286, 0.7619, 4.053, 0.0], ["C", 0.4791, 0.46, 4.785, 0.0], ["C", 0.2382, 0.6226, 4.857, 0.0], ["C", 0.3149, 0.4707, 5.229, 0.0], ["O", 0.0457, 0.4241, -2.675, 0.0], ["O", 0.2187, 0.1528, -1.932, 0.05], ["O", 0.3076, 0.8104, -1.741, 0.06], ["O", 0.5618, 0.2176, -0.714, 0.02], ["O", 0.9108, 0.197, -0.531, 0.0], ["O", 0.2218, 0.4707, -0.278, 0.0], ["O", 0.7782, 0.5293, 0.278, 0.0], ["O", 0.0892, 0.803, 0.531, 0.0], ["O", 0.4382, 0.7824, 0.714, 0.02], ["O", 0.6924, 0.1896, 1.741, 0.06], ["O", 0.7813, 0.8472, 1.932, 0.05], ["O", 0.9543, 0.5759, 2.675, 0.0]], "relaxed_in": "r²SCAN+rVV10"}, "bulk_crystal": {"cell": {"a": 7.877, "b": 8.06, "c": 10.194, "alpha": 72.03, "beta": 85.17, "gamma": 76.37}, "sites": [["N", "2i", 0.0969, 0.2638, 0.0739], ["N", "2i", 0.12, 0.9119, 0.77], ["H", "2i", 0.0917, 0.4168, 0.6765], ["H", "2i", 0.1279, 0.7468, 0.1887], ["H", "2i", 0.1834, 0.0488, 0.5723], ["H", "2i", 0.317, 0.4794, 0.8059], ["H", "2i", 0.3109, 0.3746, 0.0616], ["H", "2i", 0.3398, 0.8202, 0.061], ["H", "2i", 0.4596, 0.0976, 0.6426], ["H", "2i", 0.459, 0.0218, 0.1111], ["Cu", "2i", 0.0795, 0.1624, 0.2794], ["V", "2i", 0.2344, 0.7316, 0.4709], ["V", "2i", 0.372, 0.3861, 0.3484], ["C", "2i", 0.0276, 0.766, 0.994], ["C", "2i", 0.0307, 0.7153, 0.137], ["C", "2i", 0.0931, 0.3746, 0.7883], ["C", "2i", 0.1566, 0.8542, 0.9054], ["C", "2i", 0.2173, 0.4099, 0.8588], ["C", "2i", 0.2163, 0.3505, 0.0021], ["C", "2i", 0.2237, 0.0006, 0.6789], ["C", "2i", 0.3082, 0.8762, 0.9526], ["C", "2i", 0.3753, 0.0294, 0.7189], ["C", "2i", 0.4192, 0.963, 0.8572], ["O", "2i", 0.0573, 0.7854, 0.5622], ["O", "2i", 0.2295, 0.89, 0.3227], ["O", "2i", 0.2358, 0.5239, 0.4421], ["O", "2i", 0.2701, 0.2328, 0.3334], ["O", "2i", 0.4117, 0.51, 0.1965], ["O", "2i", 0.4269, 0.7117, 0.5595]], "relaxed_in": "r²SCAN+rVV10", "starting_structure": "a measured one from the Crystallography Open Database"}}, "values": {"exfoliation_energy_meV_per_Å2": null, "layer_band_gap_eV": null, "layer_spacing_in_the_crystal_Å": 9.7, "shortest_contact_between_layers_Å": 2.16}, "ground_state": {"method": "r²SCAN+rVV10", "program": "dft", "energy_above_hull_meV_per_atom": 198, "magnetic_order": "ferromagnetic", "kind_of_order_is_decided_in_this_method": false}, "notes_on_the_results": {"notes": ["As the free layer relaxes it breaks or forms bonds (C–H goes from 8.12 to 1.08 Å), so it's no longer the crystal's layer. The state of the free layer is in doubt, since its cell was still changing at our limit on its steps. So the relaxed layer's figures are unreliable, and none is given as a value. Its structure is given as its runs left it.", "The layer changes its shape when it's freed, with atoms moving by up to 5.0 Å.", "The edges of the layer's gap belong to opposite spins.", "Where the edges lie is less sure than the gap, since other valleys may come close.", "In HSE06, by the DFT code, at the same positions and without spin–orbit coupling, the layer's gap is 3.75 eV. The crystal's gap in HSE06 is 3.39 eV.", "The remaining notes are on the crystal's structure and ground state.", "The magnetic order is undecided, since the lowest states are too close to rank with confidence.", "The gap depends on the order: in r²SCAN+rVV10 and on the same k-points, another state, with opposed spins and no net moment, has a gap that is 0.16 eV wider."]}, "run_times": {"this_property": ["r²SCAN+rVV10 single point, 5 runs (58 atoms, spin-polarised): from 22 s (3×3×3 k-mesh) to 38 s (12 k-points, cell with vacuum) on 16 vCPUs (AMD EPYC), summing to 2.5 min.", "r²SCAN+rVV10 relaxation in a fixed cell, 12 runs (58 atoms, 9 k-points, spin-polarised, cell with vacuum): from 99 s (10 steps) to 4.4 min (25 steps) on 16 vCPUs, summing to 34 min.", "r²SCAN+rVV10 single point with band energies, 2 runs (58 atoms, 12 k-points, spin-polarised, cell with vacuum): 1.8 min (bands at 30 k-points) and 1.8 min (bands at 41 k-points) on 16 vCPUs (AMD EPYC).", "HSE06 single point with band energies, 2 runs (58 atoms, bands at 3 k-points, spin-polarised): 67 s (18 k-points) and 2.6 min (9 k-points, cell with vacuum) on 32 vCPUs (AMD EPYC).", "Together these used 13 vCPU-hours."]}}